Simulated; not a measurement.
{"formula": "Zr4Co3", "space_group": "C2/m", "property": "plasma frequency and Fermi velocity", "method": {"name": "r²SCAN", "program": "The DFT code and BoltzTraP2 26.3.1", "known_error": "In our tests on 28 metals, its plasma frequencies missed the measured ones by 13% in the median and were mostly too high, most of all in the magnets Fe and FeSn, at 1.7 and 2.6 times the measured."}, "notes": ["BoltzTraP2 interpolated the bands from 1748 irreducible k-points. The sums over the Fermi surface are at 300 K, without spin–orbit coupling. The plasma frequency is Drude's, unscreened. All electrons are taken to have one mean free path λ, which isn't calculated. Correlations that make electrons heavier are left out.", "These are the figures of the magnetic order that is given, and can change much with that order.", "The remaining notes are on the crystal's structure and ground state.", "r²SCAN puts the magnetic metals Cr, Fe and Co too low in energy beside many of their compounds, so one that has been made can seem unstable, most of all where that element is among its competing phases."], "caution": "The crystal's structure or ground state is in some doubt; see the notes after the results.", "structure": {"cell": {"a": 12.331, "b": 4.061, "c": 5.36, "beta": 109.57}, "sites": [["Zr", "4i", 0.1582, 0, 0.8003], ["Zr", "4i", 0.4087, 0, 0.7101], ["Co", "2a", 0, 0, 0], ["Co", "4i", 0.2248, 0, 0.309]], "relaxed_in": "r²SCAN", "starting_structure": "a calculated one from the Alexandria database"}, "values": {"plasma_frequency_eV": 2.3, "rms_fermi_velocity_1e5_m_per_s": 2.28, "resistivity_times_mean_free_path_1e-16_ohm_m2": 22.9, "lowest_plasma_frequency_eV": 1.83, "highest_plasma_frequency_eV": 2.95, "resistivity_times_mean_free_path_along_best_axis_1e-16_ohm_m2": 14.9, "resistivity_times_mean_free_path_along_worst_axis_1e-16_ohm_m2": 32.1}, "ground_state": {"method": "r²SCAN", "program": "dft", "energy_above_hull_meV_per_atom": 173, "magnetic_order": "antiferromagnetic", "kind_of_order_is_decided_in_this_method": false}, "notes_on_the_results": {"notes": ["The plasma frequency is 2.95 eV at 31° from the normal to the ab plane, 1.94 along b and 1.83 at 12° from [10−1], with a root mean square of 2.30. On their own k-mesh, these sums have 0.70 states per eV and atom at the Fermi level.", "The resistivity times λ is 14.9 × 10⁻¹⁶ Ω m² at 32° from the normal to the ab plane, 30.8 along b and 32.1 at 12° from [10−1], with a harmonic mean of 22.9.", "The remaining notes are on the crystal's structure and ground state.", "The magnetic order is undecided, since the lowest states are too close to rank with confidence. Only some starts reach its moments, and DFT often gives such a metal moments that the real one lacks, so this one's may not be real."]}, "run_times": {"this_property": ["r²SCAN single point with band energies, 11 runs (14 atoms, 384 k-points, spin-polarised): from 58 s (bands at 437 k-points) to 4.5 min (bands at 320 k-points) on 16 vCPUs, summing to 20 min.", "BoltzTraP2, band interpolation and Boltzmann transport, 4 runs (14 atoms): from 4 s (18 bands, 85 irreducible k-points) to 19 s (20 bands, 1,748 irreducible k-points) on 4 vCPUs (AMD EPYC), summing to 35 s.", "Together these used 5.3 vCPU-hours."]}}